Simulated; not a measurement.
{"material": "amorphous Si₄₈N₄₇H₅ at 2.860 g/cm³", "nominal_atomic_percent": {"H": 5.0, "N": 47.0, "Si": 48.0}, "how_its_cells_were_made": "Learned potentials (NEPs) cooled 6 melts of about 104 atoms (starting temperature 4000 K) at 8.8 to 35 K/ps, at the stated density. Of several coolings of each, the amorphous one of lowest energy was annealed by the learned potential PET-MAD. The amorphous ones were 4 from NEP89 and 2 from the NEP fitted to PBEsol. VASP, in r²SCAN+rVV10 without spin, then relaxed each glass's atoms at 0 K. Springs hindered gas molecules from forming while it was hot. The density is an input. So fast a quench leaves far more dangling bonds than a real film has, and the composition may really crystallise or unmix.", "cell": "Number 5 of 6. One cell's values scatter about the glass's.", "atoms_in_the_cell": {"H": 5, "N": 49, "Si": 50}, "structure": {"method": "A learned potential's quench, last relaxed in r²SCAN+rVV10 by our DFT code.", "cubic_cell_side_angstrom": 10.676, "positions_angstrom": {"H": [[2.35, 8.01, 8.63], [4.07, 1.6, 4.6], [4.37, 7.53, 8.59], [8.98, 3.74, 5.94], [3.47, 7.29, 5.91]], "N": [[7.81, 9.28, 5.58], [2.75, 0.84, 6.21], [0.04, 0.33, 0.45], [4.21, 0.92, 2.46], [6.85, 4.51, 0.01], [6.76, 1.98, 1.86], [7.29, 2.72, 8.16], [2.72, 3.62, 6.02], [3.84, 6.62, 5.23], [7.71, 7.43, 3.61], [7.83, 10.58, 0.29], [2.76, 9.97, 10.66], [6.8, 6.92, 9.19], [8.87, 5.28, 8.88], [9.15, 0.36, 3.16], [4.9, 3.82, 4.02], [3.34, 5.59, 2.62], [0.22, 8.49, 10.09], [8.37, 6.58, 6.54], [1.18, 10.39, 8.37], [0.08, 7.52, 7.51], [8.54, 6.74, 0.8], [5.07, 2.37, 6.61], [0.54, 2.09, 7.1], [3.87, 9.15, 3.15], [7.18, 4.89, 2.72], [4.71, 3.6, 9.08], [5.22, 10.33, 5.44], [10.26, 8.62, 2.1], [9.18, 0.62, 8.51], [10.08, 7.96, 4.9], [5.98, 7.64, 6.56], [3.97, 10.35, 8.02], [10.28, 10.26, 6.14], [8.05, 1.27, 5.94], [6.49, 10.0, 2.84], [1.7, 7.57, 3.53], [5.22, 0.82, 10.45], [2.01, 8.99, 5.84], [5.31, 8.87, 10.63], [5.92, 5.14, 7.09], [2.55, 2.83, 3.23], [4.55, 6.06, 0.06], [1.48, 10.49, 3.08], [0.24, 4.85, 6.86], [9.08, 2.5, 10.35], [4.54, 3.41, 1.17], [9.94, 6.02, 2.98], [6.65, 10.35, 8.06]], "Si": [[2.32, 9.14, 3.97], [2.61, 6.2, 4.1], [5.22, 7.35, 9.77], [7.69, 1.07, 7.66], [10.2, 7.53, 0.7], [6.42, 8.17, 2.66], [3.8, 8.9, 1.05], [0.31, 8.64, 6.18], [9.78, 6.07, 7.4], [0.97, 1.98, 0.85], [0.88, 3.29, 3.65], [5.15, 1.75, 1.26], [10.61, 10.28, 2.26], [9.5, 3.17, 1.27], [1.03, 7.37, 8.97], [8.12, 2.87, 5.11], [5.77, 3.5, 7.72], [7.55, 0.4, 2.02], [2.47, 1.24, 2.46], [3.82, 3.93, 2.68], [4.47, 0.71, 6.6], [6.31, 10.23, 9.99], [8.7, 3.46, 8.9], [6.46, 4.55, 4.27], [0.0, 7.51, 3.39], [4.97, 10.41, 3.59], [8.84, 10.58, 5.22], [1.11, 9.92, 10.07], [7.38, 3.65, 1.49], [6.91, 6.51, 7.52], [8.28, 6.21, 2.5], [0.03, 3.48, 7.95], [3.22, 2.67, 9.06], [4.1, 2.92, 5.22], [7.81, 5.9, 10.15], [8.4, 7.72, 5.19], [1.13, 5.81, 0.22], [1.39, 3.65, 9.92], [9.56, 2.22, 3.34], [2.25, 2.27, 6.99], [6.32, 9.35, 6.45], [9.14, 0.8, 10.22], [0.17, 4.78, 2.1], [3.71, 0.44, 9.61], [2.46, 10.11, 7.16], [1.36, 4.6, 5.47], [3.21, 6.52, 1.1], [5.42, 6.18, 5.68], [5.11, 4.43, 10.53], [10.58, 0.56, 7.53]]}}, "density": {"method": "It's an input.", "g_per_cm3": 2.86}, "pressure": {"method": "The static pressure at that density, in r²SCAN+rVV10 by our DFT code.", "known_error": "It was within 1.5 GPa of VASP's in 19 films. It depends on the quench, and isn't a prediction of a deposited film's stress.", "gpa": -3.4}, "thermal_conductivity": {"method": "Calculated by the harmonic theory of Allen and Feldman, in r²SCAN+rVV10 without spin, by our plane-wave PAW DFT code. That relaxed the cell's atoms again at its volume, to 0.003 eV/Å, and found its force constants by perturbation theory, at 500 eV and the k-point (¼, ¼, ¼). They were interpolated to 4×4×4 wavevectors, with the long-ranged forces of the Born charges. A mode's diffusivity sums its couplings to the others by the heat flux, and we gave that sum's delta function a Gaussian's standard deviation of 1.6 meV, which is four spacings of the lower half of the modes. The modes have Bose–Einstein statistics, and the structure is frozen at every temperature. Anharmonicity, the long free paths of sound waves, any electrons' heat and a film's interfaces are left out.", "known_error": "It failed its check, and can read far too low. For 17 films of silicon nitride, silicon and carbon at room temperature, it gave a median 0.7 of the measured value, and 0.4 to 1.0 for eight in ten. It told them apart no better than one constant does. Hydrogenated silicon came out at a third of the measured value, and a bulk diamond-like carbon at under a tenth. Three carbon films read 0.8 to 1.5 at room temperature, and 0.4 to 0.9 at 100 K.", "cautions": ["Some of these results are doubtful; see the notes after them."], "at_300_k_w_per_m_k": 1.23, "along_x_y_and_z_at_300_k_w_per_m_k": [1.29, 1.24, 1.15], "by_temperature_w_per_m_k": {"100 K": 0.486, "150 K": 0.764, "200 K": 0.969, "250 K": 1.12, "300 K": 1.23, "400 K": 1.37, "500 K": 1.45, "600 K": 1.5}, "notes_on_the_results": {"cautions": ["In this cell, halving or doubling the Gaussian changes the value at 100 K by 21%."]}}, "dielectric_response": {"method": "Perturbation theory in r²SCAN+rVV10 by our DFT code, on a shifted 2×2×2 mesh, with the ions' part from the harmonic modes at Γ. One soft mode can dominate that part in a cell.", "known_error": "These weren't checked against measurements, and defect levels in a quenched cell's gap can inflate them. In 16 cells the electronic constant was a median 7% above that of a method in VASP, and the static one 11%.", "electronic_dielectric_constant": 6.22, "static_dielectric_constant": 11.2, "mean_born_charges_e": {"H": -0.38, "N": -2.76, "Si": 2.74}}, "run_times": ["r²SCAN+rVV10 relaxation, perturbation theory with a field and Allen–Feldman sums in our DFT code (104 atoms): 734 s on 16 vCPUs (AMD EPYC)."]}